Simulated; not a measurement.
{"formula": "Pb3Bi2S6", "space_group": "Cmcm", "property": "the elastic constants, and the bulk, shear and Young's moduli, in HSE06", "method": {"name": "small strains in HSE06, starting from the crystal as relaxed in HSE06", "program": "dft", "run_in": "HSE06", "as_run": ["The DFT code strained the relaxed crystal in HSE06. Its stresses are corrected for a coarse k-mesh by runs of r²SCAN."], "in_general": "The crystal is relaxed in HSE06, with D3 dispersion if its ground state is in HSE06+D3 or has layers, chains or molecules, and strained slightly along each independent direction, in its magnetic order. Each cell's atoms are relaxed on a coarse k-mesh, and r²SCAN's change of stress on a fine one corrects for that, except in magnetic, correlated or nearly gapless insulators. The moduli are Hill's means at 0 K. The DFT code relaxes the crystal and each strained cell's atoms, and gives the stresses. Our own scripts combine them and fit the constants.", "caveats": ["The real crystal has Pb and Bi mixed almost equally on two sites. This is an ordered model of it, with Bi on the one that it seems to prefer."]}, "notes": ["The DFT code strained the relaxed crystal in HSE06. Its stresses are corrected for a coarse k-mesh by runs of r²SCAN."], "caution": "Some of these results are doubtful; see the notes after them.", "values": {"bulk_modulus_in_HSE06_in_GPa": null, "shear_modulus_in_HSE06_in_GPa": null, "Young's_modulus_in_HSE06_in_GPa": null}, "structure": {"cell": {"a": 4.103, "b": 13.523, "c": 20.768}, "sites": [["Pb", "4c", 0, 0.1888, 0.25], ["Bi", "8f", 0, 0.0851, 0.6326], ["Pb", "8f", 0, 0.3584, 0.5485], ["S", "4a", 0, 0, 0], ["S", "4c", 0, 0.8315, 0.25], ["S", "8f", 0, 0.2725, 0.1064], ["S", "8f", 0, 0.4547, 0.6635]], "relaxed_in": "HSE06", "starting_structure": "a guess, made by exchanging Pb and Bi on two sites of an entry of the Crystallography Open Database"}, "notes_on_the_results": {"notes": ["Stiffness: a strain of about 1% moves atoms by up to 0.47 Å, too far for the stresses to be taken as linear in it, so there are no reliable elastic constants. The crystal is very soft along that motion, or unstable. Atoms of the site Pb1 move furthest, one of them roughly along [210], under the strain ε₃ = +1%, ε₆ = −1.5% (x along a and y in the plane of a and b).", "A linear fit to the stresses all the same gives, in GPa, C₁₁ = 92.1, C₁₂ = 41.7, C₁₃ = 24.4, C₂₂ = 74.1, C₂₃ = 26.5, C₃₃ = 72.6, C₄₄ = −15.2, C₅₅ = 13.9, C₆₆ = 25.3 (atoms relaxed under strains of about 1%, x along a and y in the plane of a and b). By those the crystal would be mechanically unstable. These numbers may be far off, and don't count as results."]}, "run_times": {"this_calculation": ["r²SCAN relaxation in a fixed cell for the elastic constants, 7 runs (22 atoms, 90 k-points): from 42 s (6 steps) to 3.4 min (7 steps) on 16 vCPUs, summing to 10 min.", "HSE06 relaxation in a fixed cell for the elastic constants, 6 runs (22 atoms, 12 k-points): from 44 s (8 steps) to 87 s (9 steps) on 16 vCPUs, summing to 6.3 min.", "r²SCAN single point for the elastic constants, 6 runs (22 atoms, 12 k-points): 8 to 10 s each on 4 vCPUs (AMD EPYC), summing to 52 s.", "r²SCAN single point for the elastic constants, 6 runs (22 atoms, 90 k-points): 9 to 25 s each on 16 vCPUs, summing to 89 s.", "Together these used 4.8 vCPU-hours."]}}